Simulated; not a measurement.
{"formula": "LaRhCuAl5", "space_group": "Imm2", "property": "plasma frequency and Fermi velocity", "method": {"name": "r²SCAN", "program": "The DFT code and BoltzTraP2 26.3.1", "known_error": "In our tests on 28 metals, its plasma frequencies missed the measured ones by 13% in the median and were mostly too high, most of all in the magnets Fe and FeSn, at 1.7 and 2.6 times the measured."}, "notes": ["BoltzTraP2 interpolated the bands from 244 irreducible k-points. The sums over the Fermi surface are at 300 K, without spin–orbit coupling. The plasma frequency is Drude's, unscreened. All electrons are taken to have one mean free path λ, which isn't calculated. Correlations that make electrons heavier are left out."], "structure": {"cell": {"a": 4.067, "b": 7.17, "c": 9.832}, "sites": [["La", "2a", 0, 0, 0], ["Rh", "2b", 0, 0.5, 0.2287], ["Cu", "2b", 0, 0.5, 0.7496], ["Al", "2b", 0, 0.5, 0.9885], ["Al", "4d", 0, 0.1866, 0.6503], ["Al", "4d", 0, 0.1897, 0.3398]], "relaxed_in": "r²SCAN", "starting_structure": "a calculated one from the Open Quantum Materials Database"}, "values": {"plasma_frequency_eV": 4.59, "rms_fermi_velocity_1e5_m_per_s": 6.78, "resistivity_times_mean_free_path_1e-16_ohm_m2": 16.6, "lowest_plasma_frequency_eV": 4.13, "highest_plasma_frequency_eV": 4.98, "resistivity_times_mean_free_path_along_best_axis_1e-16_ohm_m2": 13.2, "resistivity_times_mean_free_path_along_worst_axis_1e-16_ohm_m2": 20.9}, "ground_state": {"method": "r²SCAN", "program": "dft", "energy_above_hull_meV_per_atom": 10, "magnetic_order": "none"}, "notes_on_the_results": {"notes": ["The plasma frequency is 4.98 eV along a, 4.64 along c and 4.13 along b, with a root mean square of 4.59. On their own k-mesh, these sums have 0.32 states per eV and atom at the Fermi level.", "The resistivity times λ is 13.2 × 10⁻¹⁶ Ω m² along a, 17.6 along c and 20.9 along b, with a harmonic mean of 16.6."]}, "run_times": {"this_property": ["r²SCAN single point with band energies (8 atoms, 288 k-points, bands at 98 k-points): 19 s on 4 vCPUs (AMD EPYC).", "r²SCAN single point with band energies, 2 runs (8 atoms, 288 k-points): 11 s (bands at 244 k-points) and 15 s (bands at 320 k-points) on 16 vCPUs (AMD EPYC).", "BoltzTraP2, band interpolation and Boltzmann transport, 2 runs (8 atoms, 5 bands): 8 s (98 irreducible k-points) and 9 s (244 irreducible k-points) on 4 vCPUs (AMD EPYC).", "Together these used 9.3 vCPU-minutes."]}}